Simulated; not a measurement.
{"formula": "BaS", "space_group": "Pm-3m", "property": "phonon spectrum", "method": {"name": "harmonic phonons by finite displacements in r²SCAN+rVV10", "program": "Our DFT code for the forces and phonopy 4.13 for the interpolation, with our own scripts for the force constants and sums", "known_error": "In our tests of r²SCAN, 11 of 136 crystals with a measured structure had an imaginary mode, and in 7 crystals whose lowest mode was at 20i to 73i cm⁻¹, VASP's lay within 9 cm⁻¹ of it."}, "notes": ["The force constants are from frozen waves at 14 distinct wavevectors, on a superlattice that is at least 21 Å across.", "The LO–TO splitting is from Born charges and ε∞ found by perturbation theory in our DFT code with r²SCAN.", "The optical frequencies at Γ are without the shift of the longitudinal modes.", "The zone's boundary is listed only where a wave doubles the cell.", "The dispersion's lines are in the reciprocal axes of the conventional cell, and run from Γ up to the wave that doubles the primitive cell. A point with * is interpolated, which is least sure for the lowest branches, and can make a real mode imaginary. At ζ = 0 the longitudinal modes have their shift for that direction.", "A negative frequency is an imaginary one.", "The remaining notes are on the crystal's structure and ground state.", "The gap in r²SCAN+rVV10 is typically 20 to 30% too narrow, by our tests."], "caution": "Some of these results are doubtful; see the notes after them.", "values": {"has_imaginary_modes": true, "most_imaginary_frequency_cm-1": -15, "most_imaginary_at": "M", "highest_frequency_cm-1": 256, "optical_frequencies_at_gamma_cm-1": [122, 122, 122], "highest_longitudinal_frequency_at_gamma_cm-1": 256, "frequencies_at_zone_boundary_cm-1": {"M": [-15, 97, 97, 98, 200, 200], "X": [36, 36, 138, 138, 139, 251], "R": [94, 94, 94, 210, 210, 210]}, "dispersion_cm-1": {"(ζ, 0, 0)": {"ζ = 0": [0, 0, 0, 122, 122, 256], "ζ = 1/8*": [17, 17, 54, 124, 124, 256], "ζ = 1/4": [29, 29, 98, 130, 130, 254], "ζ = 3/8*": [35, 35, 128, 135, 135, 252], "ζ = 1/2": [36, 36, 138, 138, 139, 251]}, "(ζ, ζ, 0)": {"ζ = 0": [0, 0, 0, 122, 122, 256], "ζ = 1/8*": [20, 47, 60, 126, 140, 249], "ζ = 1/4": [25, 75, 98, 125, 172, 231], "ζ = 3/8*": [12, 92, 103, 112, 193, 211], "ζ = 1/2": [-15, 97, 97, 98, 200, 200]}, "(ζ, ζ, ζ)": {"ζ = 0": [0, 0, 0, 122, 122, 256], "ζ = 1/8": [47, 47, 63, 142, 142, 242], "ζ = 1/4": [74, 74, 88, 177, 177, 211], "ζ = 3/8": [89, 89, 90, 199, 202, 202], "ζ = 1/2": [94, 94, 94, 210, 210, 210]}}, "density_of_states": {"bin_width_cm-1": 20, "percent_of_modes": [1, 8, 8, 9, 14, 9, 10, 8, 6, 8, 9, 5, 4], "percent_imaginary": 0.2}, "mean_frequency_cm-1": null, "zero_point_energy_meV_per_atom": null, "vibrational_entropy_J_per_K_mol_atoms": null, "isochoric_heat_capacity_J_per_K_mol_atoms": null}, "measured": ["Measured on BaS (Fm-3m): highest zone-centre phonon 150 cm⁻¹ (infrared reflection TO mode).", "Measured on BaS (Fm-3m): zone-centre LO phonon 246 cm⁻¹.", "Measured on BaS (NaCl type, Fm-3m): zone-centre LO phonon 230 cm⁻¹."], "structure": {"cell": {"a": 3.811}, "sites": [["Ba", "1a", 0, 0, 0], ["S", "1b", 0.5, 0.5, 0.5]], "relaxed_in": "r²SCAN+rVV10", "starting_structure": "a calculated one from the Materials Cloud three-dimensional crystals database, as copied in the data set Massive Atomic Diversity"}, "ground_state": {"method": "r²SCAN+rVV10", "program": "our DFT code", "energy_above_hull_meV_per_atom": 158, "magnetic_order": "none"}, "notes_on_the_results": {"notes": ["There are imaginary modes at 1 of the 14 wavevectors that were calculated. The lowest calculated mode is 15i cm⁻¹ at M. It has 100% of its kinetic energy on Ba. Ba moves furthest. So the crystal would probably distort at 0 K, unless zero-point motion prevents it. Heat can make such a structure stable, which harmonic phonons can't show.", "The sums over the modes don't count as values, since they need every mode to be real. With every imaginary mode, which is 0.2% of all, taken as a real one of the same size, the sums over the zone give a mean frequency of 127 cm⁻¹, a zero-point energy of 23.7 meV per atom, and at 298 K an entropy of 41.7 and a heat capacity of 24.0 J/(K·mol of atoms).", "The remaining notes are on the crystal's structure and ground state.", "The crystal lies 158 meV per atom above another structure of this formula, a measured one (COD 9008600) in space group Fm-3m."]}, "run_times": {"this_property": ["Our DFT code, r²SCAN+rVV10 single point, 6 runs: from 5 s (2 atoms, 8×8×8 k-mesh) to 11 s (4 atoms, 256 k-points) on 4 vCPUs (AMD EPYC), summing to 56 s.", "Our DFT code, r²SCAN+rVV10 single point, 13 runs: from 7 s (8 atoms, 128 k-points) to 14 s (16 atoms, 64 k-points) on 16 vCPUs (AMD EPYC), summing to 2.3 min.", "Our DFT code, r²SCAN DFPT permittivity and Born charges with their ground state (2 atoms, 256 k-points, further k-points of its own for the field's response): 10 s on 4 vCPUs (AMD EPYC).", "phonopy, phonon spectrum and thermal properties from given force constants (2 atoms): 2 s on 4 vCPUs (Intel Xeon).", "phonopy, phonon density of states from given force constants (2 atoms): 3 s on 4 vCPUs (Intel Xeon).", "phonopy, phonon dispersion from given force constants (2 atoms): 2 s on 4 vCPUs (Intel Xeon).", "Together these used 41 vCPU-minutes."]}}